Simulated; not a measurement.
{"formula": "CsUH2Br8", "space_group": "P-1", "property": "effective masses", "method": {"name": "r²SCAN+rVV10 without spin–orbit coupling or phonons, as the bare bands' conductivity masses, averaged over each edge's carriers at 300 K", "program": "The DFT code and BoltzTraP2 26.3.1"}, "notes": ["A carrier's mass is the harmonic mean over directions.", "The distance to the next band is the least at one k-point, among the states within 0.1 eV of the edge.", "The moments are held in their order, which a real crystal may have lost at 300 K. Another order, even of nearly the same energy, can halve or double a heavy mass.", "Values are capped at 50 mₑ. A heavier mass is only rough, and the interpolation's noise can make it far too light.", "In reality an actinide's 5f bands are much changed by spin–orbit coupling and by correlation, which are left out, so the figures for any edge that is made of them are only a rough guide.", "The remaining notes are on the crystal's structure and ground state.", "A partly filled 5f shell has several states in r²SCAN, and a calculation can end in one that is up to 0.1 eV per atom above the lowest, with another gap and another ranking of the magnetic orders.", "The ground state's moments on uranium are the spins alone, without the orbital moments that spin–orbit coupling brings. The real moments on uranium, and their order, may be quite different, or they may vanish.", "r²SCAN puts the filled 5f levels of uranium too high and the empty ones too low, so the real gap may be much wider than r²SCAN's, as it was by 1.5 to 2 eV in our tests of three dioxides.", "With spin–orbit coupling a gap in r²SCAN+rVV10 is usually too narrow, so it needn't be nearer the real one than the gap without.", "r²SCAN+rVV10 can choose the wrong magnetic order, or give one to a crystal that really has none."], "caution": "Some of these results are doubtful; see the notes after them.", "values": {"electron_mass_mₑ": 25, "electron_masses_by_direction_mₑ": {"at 7° from a": 11, "at 11° from [11−1]": 40, "at 18° from [1−1−1]": "over 50"}, "electron_density_of_states_mass_mₑ": 12, "effective_density_of_conduction_states_at_300_K_per_cm3": 1e+21, "distance_to_the_next_conduction_band_of_its_spin_eV": 0.01, "hole_mass_mₑ": "over 50", "hole_masses_by_direction_mₑ": {"at 14° from the normal to the bc plane": "over 50", "at 15° from [011]": "over 50", "at 23° from b": "over 50"}, "hole_density_of_states_mass_mₑ": 22, "effective_density_of_valence_states_at_300_K_per_cm3": 2.6e+21, "distance_to_the_next_valence_band_of_its_spin_eV": 0.4}, "structure": {"cell": {"a": 6.812, "b": 6.703, "c": 9.444, "alpha": 91.45, "beta": 61.34, "gamma": 81.4}, "sites": [["Cs", "1a", 0, 0, 0], ["U", "1b", 0, 0, 0.5], ["H", "2i", 0.448, 0.3938, 0.7259], ["Br", "2i", 0.0005, 0.3204, 0.6739], ["Br", "2i", 0.3205, 0.7773, 0.5518], ["Br", "2i", 0.3249, 0.1105, 0.2267], ["Br", "2i", 0.3226, 0.4508, 0.8987]], "relaxed_in": "r²SCAN+rVV10", "starting_structure": "a calculated one from the Alexandria database"}, "ground_state": {"method": "r²SCAN+rVV10", "program": "dft", "energy_above_hull_meV_per_atom": 0, "magnetic_order": "antiferromagnetic", "kind_of_order_is_decided_in_this_method": false}, "notes_on_the_results": {"notes": ["Electrons: 11.2 mₑ at 7° from a, 40.0 at 11° from [11−1] and 130 at 18° from [1−1−1], with a harmonic mean of 24.7. Their density-of-states mass, with all bands and valleys, is 11.7 mₑ. At the edge's own wavevector, the next band of its spin lies 0.07 eV higher. Among the states within 0.1 eV of the edge, that vertical distance falls to about 0.01 eV.", "Holes: 9900 mₑ at 14° from the normal to the bc plane, 32000 at 15° from [011] and 80000 at 23° from b, with a harmonic mean of 21000. Their density-of-states mass, with all bands and valleys, is 21.8 mₑ. At the edge's own wavevector, the next band of its spin lies 0.45 eV lower. Among the states within 0.1 eV of the edge, that vertical distance falls to about 0.40 eV.", "HSE06 puts a band edge in another valley, so the masses may differ from these.", "The gap of these bands, 1.60 eV, is well under HSE06's, 2.90, so their edges may be other states than the real ones, or have other shapes.", "The magnetic cell is twice as large as the crystal's primitive cell. That folds the bands, so the next band can be the same one, brought from another wavevector.", "The remaining notes are on the crystal's structure and ground state.", "The crystal's relaxation moved far from the starting structure.", "The crystal's strongest bonds, judged by their lengths, formed chains before its relaxation, and now form a three-dimensional network.", "The magnetic order is undecided, since the lowest states are too close to rank with confidence."], "on_the_method": {"known_error": "We have no test on magnets or on bands as narrow as its electrons' and holes', whose masses depend strongly on the functional, and whose real carriers often hop as small polarons."}}, "run_times": {"this_property": ["r²SCAN+rVV10 single point with band energies, 5 runs (24 atoms, 60 k-points, spin-polarised): from 16 s (bands at 1 k-point) to 2.0 min (bands at 320 k-points) on 16 vCPUs, summing to 5.2 min.", "BoltzTraP2, band interpolation and Boltzmann transport (24 atoms, 26 bands, 79 irreducible k-points): 5 s on 4 vCPUs (AMD EPYC).", "Together these used 84 vCPU-minutes."]}}